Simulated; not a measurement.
{"material": "amorphous Al₄₂Ba₃₅Si₂₃ oxide", "family": "silicate glasses and oxynitrides", "design": {"base": "Al", "second": "Si", "second_percent": 23, "third": "Ba", "third_percent": 35, "fourth": null, "fourth_percent": 0, "nitrogen": 0}, "nominal_atomic_percent": {"Al": 17.21, "Ba": 14.34, "O": 59.02, "Si": 9.43}, "method": "One cell of this glass, which learned potentials quenched from the melt and DFT then relaxed. One cell's values scatter about the glass's. Springs kept the hot anions from pairing. So fast a quench leaves more disorder than a real glass has, and the composition may really crystallise or unmix. VASP then calculated the cells in r²SCAN+rVV10 at one k-point, without spin. A cell counts as relaxed if no force is over 0.15 eV/Å. A learned potential proposes how the ions follow a strain or a field, and directions in which it slides are pinned. That can leave one cell's modulus a fifth too high. The moduli are Voigt's averages, an upper bound. Neighbours are counted within 1.32 times the cation's usual distance to its three nearest anions, and their means are over the cations. The mean bond length averages each kind of bond's median. The formation energy is from the elements' crystals and molecules, whose runs had their own cutoff and k-meshes, with no correction. The electrons' responses are plain r²SCAN's. The spectrum is of independent electrons on a finer mesh, with the empty bands raised by HSE06's shift. Tauc's line is fitted where α is 30,000 to 200,000 per cm, and no gap is given where it ends well below the cells' lowest transitions. The index is at 633 nm, from ε∞ in a finite field, with that spectrum's dispersion.", "check_against_measurements": {"summary": "Against measurements on dense films and bulk glasses of oxides and oxynitrides, this method's mean error, and its root-mean-square error in a change, were: density 1% low and 5% (45 cases); Young's modulus 18% low and 21% (29 cases); index 1% high and 3% (34 cases); dielectric constant κ 3% low and 37% (76 cases); Tauc gap 13% low and 23% (31 cases, and 1 with no value). Over amorphous materials of all sorts, they were 1% high and 2% for 50 bond lengths, and 1% high and 13% for 53 coordination numbers. No formation energy or thermal conductivity was compared.", "properties": {"density": {"bar": "met", "least_change_taken_as_resolved": "12%"}, "Young's modulus": {"bar": "missed, with an error in a change of 21% (23% among films), against a bar of 11% and 64% for predicting no change", "least_change_taken_as_resolved": "26%"}, "refractive index": {"bar": "missed, with an error in a change of 4.1% among films, against a bar of 3.5% and 19% for predicting no change", "least_change_taken_as_resolved": "7%"}, "dielectric constant κ": {"bar": "missed, with an error in a change of 37% (45% among films), against a bar of 15% and 90% for predicting no change", "least_change_taken_as_resolved": "45%"}, "Tauc gap": {"bar": "missed, with an error in a change of 23%, against a bar of 9% and 39% for predicting no change", "least_change_taken_as_resolved": "26%"}, "mean bond length": {"bar": "missed, with an error in a change of 2.7% among films, against a bar of 2% and 22% for predicting no change", "least_change_taken_as_resolved": "4%"}, "mean coordination number": {"bar": "missed, with an error in a change of 13% (15% among films), against a bar of 10% and 69% for predicting no change", "least_change_taken_as_resolved": "17%"}}}, "atoms_in_the_cell": {"Al": 16, "Ba": 14, "O": 58, "Si": 10}, "density_g_per_cm3": 3.958, "youngs_modulus_gpa": 67.41, "mean_coordination": 5.3, "mean_bond_length_angstrom": 2.246, "formation_energy_ev_per_atom": -3.237, "static_dielectric_constant": 9.718, "refractive_index": 1.675, "tauc_gap_ev": 5.804, "bulk_modulus_gpa": 60.916, "shear_modulus_gpa": 25.62, "electronic_dielectric_constant": 2.756, "hse06_gap_between_levels_at_gamma_ev": 5.19, "failures": [], "structure_from_the_learned_potential": {"cubic_cell_side_angstrom": 11.437, "positions_angstrom": {"Al": [[6.649, 4.415, 6.2], [7.42, 9.711, 5.631], [10.361, 4.99, 6.758], [11.378, 9.434, 1.232], [7.075, 9.408, 8.646], [3.311, 1.439, 10.35], [7.963, 4.192, 10.882], [8.448, 6.271, 8.614], [6.671, 7.024, 6.735], [9.343, 10.733, 3.389], [2.617, 0.743, 7.48], [6.791, 7.01, 3.908], [9.619, 10.713, 10.336], [10.722, 2.326, 3.282], [9.805, 2.436, 10.788], [0.539, 1.049, 9.587]], "Ba": [[7.397, 1.389, 4.959], [5.854, 0.926, 8.48], [0.489, 8.299, 9.181], [3.418, 11.133, 3.811], [11.062, 7.751, 4.398], [1.422, 4.279, 8.97], [3.579, 6.32, 5.014], [4.042, 9.721, 11.295], [7.041, 0.918, 0.544], [8.184, 7.787, 0.713], [10.784, 0.31, 6.472], [4.96, 5.308, 10.053], [0.157, 4.795, 1.416], [4.549, 3.051, 1.749]], "O": [[1.65, 0.938, 11.061], [3.123, 7.629, 1.517], [11.32, 2.612, 10.052], [5.572, 7.425, 0.444], [3.318, 0.274, 8.993], [5.175, 6.74, 3.037], [0.445, 7.668, 1.814], [2.976, 9.017, 7.515], [11.009, 11.053, 9.261], [7.759, 11.028, 2.623], [4.768, 0.896, 11.111], [6.998, 10.341, 7.176], [6.185, 5.967, 5.292], [4.852, 2.191, 4.307], [8.96, 10.281, 5.054], [0.785, 10.94, 1.718], [0.438, 9.052, 6.66], [7.929, 10.213, 9.948], [3.331, 3.138, 10.026], [0.352, 2.672, 4.637], [9.745, 3.808, 3.195], [1.364, 6.311, 11.154], [4.076, 5.298, 1.068], [2.674, 1.334, 1.999], [5.313, 9.297, 8.99], [1.199, 1.576, 8.034], [7.673, 3.891, 4.797], [1.479, 8.998, 0.017], [8.73, 1.055, 7.736], [10.216, 9.347, 11.289], [2.094, 11.052, 6.215], [4.926, 4.002, 6.338], [3.897, 1.602, 6.656], [1.167, 5.193, 3.865], [7.386, 7.998, 5.442], [6.128, 10.374, 4.553], [7.113, 2.937, 7.228], [10.128, 6.107, 8.113], [8.165, 6.039, 3.202], [7.08, 8.526, 2.904], [8.492, 2.985, 9.55], [3.457, 7.435, 9.453], [10.195, 9.47, 2.606], [2.711, 3.573, 5.228], [7.674, 7.824, 8.218], [5.288, 10.447, 2.038], [9.383, 3.78, 0.368], [6.489, 3.56, 0.03], [0.659, 4.73, 6.413], [7.337, 5.503, 7.465], [9.447, 0.798, 11.198], [9.762, 3.431, 7.213], [5.001, 7.351, 7.238], [0.167, 2.118, 1.732], [8.01, 5.817, 10.241], [9.703, 5.549, 5.235], [9.842, 0.933, 3.737], [2.391, 8.744, 4.89]], "Si": [[1.15, 4.037, 4.983], [1.678, 7.537, 0.719], [1.964, 9.409, 6.283], [8.808, 4.805, 4.074], [4.122, 2.823, 5.599], [1.284, 0.97, 1.303], [6.497, 10.025, 2.986], [4.204, 8.267, 8.318], [4.567, 6.758, 1.516], [8.569, 2.623, 7.919]]}}, "structure_relaxed_by_dft": {"cubic_cell_side_angstrom": 11.434, "positions_angstrom": {"Al": [[6.647, 4.408, 6.192], [7.402, 9.7, 5.646], [10.37, 4.999, 6.743], [11.373, 9.43, 1.234], [7.049, 9.391, 8.653], [3.318, 1.457, 10.358], [7.968, 4.204, 10.885], [8.462, 6.279, 8.593], [6.668, 7.009, 6.722], [9.35, 10.718, 3.406], [2.634, 0.748, 7.485], [6.777, 7.0, 3.895], [9.598, 10.707, 10.348], [10.716, 2.316, 3.28], [9.798, 2.425, 10.795], [0.541, 1.037, 9.585]], "Ba": [[7.421, 1.355, 5.019], [5.875, 0.927, 8.511], [0.495, 8.297, 9.143], [3.45, 11.156, 3.815], [11.129, 7.718, 4.372], [1.383, 4.306, 8.999], [3.585, 6.327, 5.041], [4.013, 9.748, 11.299], [7.032, 0.973, 0.604], [8.154, 7.79, 0.696], [10.803, 0.296, 6.462], [4.95, 5.302, 10.052], [0.172, 4.785, 1.427], [4.557, 3.076, 1.785]], "O": [[1.661, 0.944, 11.059], [3.1, 7.635, 1.506], [11.309, 2.592, 10.051], [5.541, 7.427, 0.429], [3.341, 0.285, 9.002], [5.151, 6.744, 3.031], [0.425, 7.651, 1.791], [3.001, 9.022, 7.482], [10.994, 11.042, 9.273], [7.776, 11.016, 2.626], [4.773, 0.929, 11.133], [6.952, 10.332, 7.184], [6.18, 5.95, 5.278], [4.897, 2.198, 4.326], [8.934, 10.289, 5.071], [0.811, 10.926, 1.709], [0.456, 9.048, 6.624], [7.91, 10.21, 9.944], [3.319, 3.151, 10.012], [0.346, 2.681, 4.632], [9.736, 3.793, 3.174], [1.334, 6.299, 11.129], [4.039, 5.3, 1.055], [2.678, 1.362, 2.004], [5.294, 9.248, 9.016], [1.207, 1.562, 8.038], [7.675, 3.87, 4.8], [1.457, 8.993, 0.001], [8.738, 1.061, 7.707], [10.185, 9.349, 11.312], [2.108, 11.065, 6.211], [4.918, 4.021, 6.359], [3.913, 1.604, 6.664], [1.194, 5.194, 3.854], [7.348, 7.995, 5.427], [6.127, 10.372, 4.547], [7.108, 2.943, 7.237], [10.146, 6.129, 8.09], [8.139, 6.014, 3.187], [7.06, 8.514, 2.893], [8.47, 2.963, 9.565], [3.385, 7.39, 9.405], [10.228, 9.467, 2.638], [2.725, 3.559, 5.208], [7.67, 7.824, 8.197], [5.301, 10.468, 2.024], [9.387, 3.776, 0.367], [6.487, 3.603, 0.053], [0.674, 4.739, 6.405], [7.367, 5.501, 7.438], [9.415, 0.794, 11.209], [9.768, 3.46, 7.249], [5.004, 7.316, 7.249], [0.155, 2.098, 1.727], [8.034, 5.819, 10.224], [9.713, 5.532, 5.212], [9.856, 0.918, 3.759], [2.42, 8.764, 4.855]], "Si": [[1.165, 4.035, 4.978], [1.661, 7.528, 0.698], [1.984, 9.422, 6.256], [8.799, 4.789, 4.06], [4.137, 2.826, 5.611], [1.294, 0.969, 1.302], [6.501, 10.023, 2.979], [4.186, 8.239, 8.312], [4.538, 6.761, 1.51], [8.57, 2.631, 7.925]]}}, "run_times": ["melt and quench on the learned potential PET-MAD-S 1.6 (with VASP's single points, to correct its pressure), 6 runs (98 to 105 atoms): 4,172 to 11,579 s each on 4 vCPUs (AMD EPYC, Intel Xeon).", "r²SCAN+rVV10 relaxation in VASP, 6 runs (98 to 105 atoms): 538 to 1,623 s each on 16 vCPUs (AMD EPYC, Intel Xeon).", "r²SCAN response to a field in VASP, 4 runs (98 to 105 atoms): 1,173 to 1,836 s each on 16 vCPUs (AMD EPYC).", "r²SCAN+rVV10 force constants in VASP, 4 runs (98 to 105 atoms): 520 to 1,247 s each on 16 vCPUs (AMD EPYC, Intel Xeon).", "r²SCAN+rVV10 elastic constants in VASP, 5 runs (98 to 105 atoms): 836 to 1,800 s each on 16 vCPUs (AMD EPYC, Intel Xeon).", "HSE06 levels in VASP, 4 runs (98 to 105 atoms): 184 to 355 s each on 16 vCPUs (AMD EPYC, Intel Xeon).", "r²SCAN optical spectrum in VASP, 4 runs (98 to 105 atoms): 561 to 1,438 s each on 16 vCPUs (AMD EPYC, Intel Xeon).", "r²SCAN+rVV10 elastic constants in VASP, with no result: 815 s on 16 vCPUs (Intel Xeon)."]}